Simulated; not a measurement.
{"title": "HCl breaking the Si–O back bond of (*O)₂SiCl₂, on α-quartz SiO₂(0001) with 9.7 geminal silanols per nm²", "sort": "cleavage of a back bond", "process": "chemical etching, by neutral molecules or atoms in a vacuum, with no ions, light or solvent", "equation": "(*O)₂SiCl₂ + HCl(g) → (*O)SiCl₃ + *OH", "notation": "A star marks an atom that is bound to the rest of the solid, a dot a dangling bond, and (g) one molecule or atom in the gas.", "surface": "α-quartz SiO₂(0001) with 9.7 geminal silanols per nm². On the reacting Si atom, Cl and Cl took the place of OH and OH.", "molecules": ["HCl, hydrogen chloride"], "series": [{"series": "A molecule breaks one of a surface atom's bonds (the proton's relay: none; the surface: α-quartz SiO₂(0001) with 9.7 geminal silanols per nm²; the site: 1; the bond: to *O (a back bond); the atom's end groups: Cl₂; the atom's bonds to the solid: 2)", "what_changes": "the etchant", "here": "HCl"}, {"series": "A molecule breaks one of a surface atom's bonds (the etchant: HCl; the surface: α-quartz SiO₂(0001) with 9.7 geminal silanols per nm²; the site: 1; the bond: to *O (a back bond); the atom's end groups: Cl₂; the atom's bonds to the solid: 2)", "what_changes": "the proton's relay", "here": "none"}, {"series": "A molecule breaks one of a surface atom's bonds (the etchant: HCl; the proton's relay: none; the surface: α-quartz SiO₂(0001) with 9.7 geminal silanols per nm²; the site: 1; the bond: to *O (a back bond); the atom's bonds to the solid: 2)", "what_changes": "the atom's end groups", "here": "Cl₂"}, {"series": "A molecule breaks one of a surface atom's bonds (the etchant: HCl; the proton's relay: none; the surface: α-quartz SiO₂(0001) with 9.7 geminal silanols per nm²; the site: 1; the atom's end groups at first: Cl₂; the kind of bond: one to the solid; the earlier steps' gas: HCl)", "what_changes": "the number of earlier steps on that atom", "here": "0, (*O)₂SiCl₂, bond to *O (a back bond)"}, {"series": "A molecule breaks one of a surface atom's bonds (the etchant: HX; the proton's relay: none; the surface: α-quartz SiO₂(0001) with 9.7 geminal silanols per nm²; the site: 1; the bond: to *O (a back bond); the atom's end groups: X₂; the atom's bonds to the solid: 2)", "what_changes": "the halogen X", "here": "Cl"}], "method": {"slab": "The slab was cut from the bulk crystal, with five planes of Si. Its lowest layers are held at the bulk's places, and their cut bonds are capped with OH. Its top was annealed with the learned potential PET-MAD-S 1.6, and r²SCAN+rVV10 then chose among several forms. For this record DFT relaxed all but the 56 held atoms of the slab's 145 (Si₃₅H₂₆O₈₂Cl₂), in a periodic cell of 12.88 by 12.88 Å at 120° (1.44 nm²) that is 25 Å high. The cell's sides and the held atoms' places were set beforehand, with our DFT code, another plane-wave PAW code.", "dft": "Plane-wave PAW DFT in VASP 6.6.1, with a cutoff of 500 eV, the Γ point alone, Gaussian smearing of 0.01 eV and a dipole correction. Each gas is one molecule in a box, at the same cutoff. The PAW datasets are VASP's Cl_h, H_GW, O_GW_new and Si, whose projectors are applied in real space on slabs. Structures were converged on r²SCAN+rVV10's own forces, to 0.03 eV/Å unless a doubt says otherwise, by our optimiser, in which a learned potential only chooses the next point. A few later relaxations took BFGS steps instead. Each energy is then a single point from a fresh start, with its total moment held at a whole number. Where a closed shell on a slab had orbitals that polarise easily, or a narrow gap, a start with opposed moments was tried too, and a triplet if that won, if the gap was narrow or, in r²SCAN+rVV10, if one atom had filled and empty levels close together. A molecule with a small gap was tried at other total moments. Other methods began from r²SCAN+rVV10's moments, and on a slab kept an open shell's total. The lowest state is given, and that search can miss a lower one. The values in HSE06-D3(BJ), rev-vdW-DF2 and RPBE are such single points on r²SCAN+rVV10's structures, and not those methods' own minima or saddles. RPBE has no dispersion term, so can put a state that dispersion binds, as it does a large adsorbed molecule, far too high. Short launches in RPBE start each run, seed its spins, and print the charges of r²SCAN+rVV10's orbitals, which they then hold still. Their energies and forces, of which VASP can warn, aren't used. HSE06's exact exchange is on VASP's coarser grid (PRECFOCK = Fast), which by an estimate puts about 1% of such cases off by 0.02 to 0.05 eV, or over 10% of a small value.", "search": "Paths were searched with the potential PET-MAD (PET-MAD-S 1.6, learned from r²SCAN without spin), with D3(BJ) added. From 2 choices of reacting atoms it relaxed 152 poses with the bonds half made, tried to climb from 4 of them to saddles, and drove the bonds from 16 other starts, and found 16 paths, repeats included. 5 of the lowest paths were then tried in DFT. The record gives one that runs downhill from the gas if there is one, and otherwise the lowest, preferring those without side reactions. Each saddle has a negative curvature in DFT, and was followed down on both sides. A lower path, or another reaction altogether, may exist. Any barrier between the gas and the path's start wasn't searched for in DFT. Beside those counts, a second search from 22 new starts, with another learned potential, offered DFT two further paths. The lowest product was also sought by a second search, from new starts. DFT also relaxed an adsorbed form that was built from a like step's. That gave the adsorbed complex.", "clusters": "A value “on a cluster” is the slab's in HSE06-D3(BJ), plus the named method's less HSE06-D3(BJ)'s on H5Cl3O2Si2, which is cut from each structure around the reacting atoms, with H on its 4 cut bonds. A gas is its own cluster. Those runs are PySCF's, all-electron and scalar-relativistic (X2C), with density fitting and no counterpoise correction. The functionals are in x2c-TZVPPall with added diffuse functions, and the VV10 and rVV10 terms are evaluated on densities that were converged without them. CCSD(T) is on restricted Hartree–Fock orbitals in x2c-TZVPPall, with a frozen core, and without the empty natural orbitals that MP2 and HSE06 hardly fill. MP2 adds those orbitals and the step to x2c-QZVPPall with diffuse functions, without extrapolating. Whatever the cluster leaves out, such as most of a molecule's binding by dispersion, stays the hybrid's. As a test of the cut, the change from r²SCAN+rVV10 to HSE06-D3(BJ) in the reaction energy differs by 0.06 eV between cluster and slab, or 7% of that value. In six steps of deposition, ωB97M-V's values on a cluster lay a mean 0.07 eV (6%) from its values on the whole slab in our DFT code, mostly binding more, and 0.19 eV (25%) for one adsorption.", "zero_point_terms": "They are harmonic, from the vibrations of 8 atoms at and around the reacting bonds, with all the others held. DFT's are from central differences of 0.03 Å, which soften the turning of an X–H, so that a free H₂'s or HF's reads up to about 200i cm⁻¹. "}, "known_errors": ["Where 17 saddles from the same search were set against experiments, mostly for small molecules on silicon and metals, r²SCAN+rVV10's energy from the gas was off by 0.38 eV on average (70% of their mean size), and too low in 16. Against seven measured activation energies of eliminations from silanes, halodisilanes and germanes in the gas, r²SCAN+rVV10 with zero-point terms was off by 0.18 eV on average (8%), and missed our mark on the changes between like reactions (0.28 eV off, or about 100% of their mean size). On those molecules ωB97M-V (7%) and CCSD(T) (5%) met our marks. The highest step of one atom's removal didn't predict the measured activation energies of eight whole etches of Si and SiO₂, and missed our mark. Three of those, all by halogens or their atoms, had a stage for which no path to a stable product was found, and the other five were off by 0.8 eV on average (about 80%). These checks, and any counts of repeated searches, are from calculations in our DFT code, another code. The quickest 26 of 28 steps that were searched afresh in both codes had the same sort of outcome, though in one a search found only a part of the path. Their r²SCAN+rVV10 barriers and other energies differed by a mean 0.018 eV (under 2%), and by at most 0.05 eV but for two reaction energies (0.13 and 0.28 eV), whose searches probably found different products. The other 2 weren't compared.", "In a random 44 steps with a whole barrier, a harder search from another seed moved that by a mean 0.04 eV (3%), and lowered no highest saddle by over 0.05 eV, but in two it found only a barrier 0.3 or 0.5 eV (5 or 48%) higher. Of eight with a partial or stray path, it lowered one by 1.05 eV (75% of those barriers' mean). Of 11 with no barrier, it gave a saddle in one. ", "Energies are electronic ones, extrapolated to no smearing, with no zero-point, thermal or entropy terms and no spin–orbit coupling. They hold for this slab and coverage, and the slab's size wasn't varied for this case."], "reacting_bonds": {"mechanism_searched": "The reacting Si atom gains Cl, and the O atom from which it parts gains H.", "site_and_mechanism": "directly", "bonds_to_form": ["Si85–Cl146", "O78–H147"], "bonds_to_break": ["Cl146–H147", "Si85–O78"]}, "outcome": "Two saddles were found on the path.", "values": [{"quantity": "barrier", "definition": "The energy of saddle 1 less that of the adsorbed complex. It's the path's largest rise from a minimum to a later saddle. The path itself starts 0.19 eV above the latter, and no barrier between those two was calculated.", "eV": {"r²SCAN+rVV10": 1.78, "CCSD(T) on a cluster": null, "HSE06-D3(BJ)": 1.81, "rev-vdW-DF2": 1.7, "RPBE": 2.02, "ωB97M-V on a cluster": null}, "agreement": "The slab's 3 methods with dispersion span 0.11 eV, or 6% of r²SCAN+rVV10's value.", "zero_point_term_to_add_eV": {"r²SCAN+rVV10": 0.07}}, {"quantity": "saddle's energy from the gas", "definition": "The energy of saddle 1 less that of the reactants apart. It's negative where the saddle lies below the gas's level.", "eV": {"r²SCAN+rVV10": 1.37, "CCSD(T) on a cluster": 1.64, "HSE06-D3(BJ)": 1.45, "rev-vdW-DF2": 1.35, "RPBE": 2.03, "ωB97M-V on a cluster": 1.5}, "agreement": "The slab's 3 methods with dispersion agree on the sign, and span 0.10 eV, or 7% of r²SCAN+rVV10's value. RPBE, without dispersion, has the same sign as r²SCAN+rVV10.", "zero_point_term_to_add_eV": {"r²SCAN+rVV10": 0.12}}, {"quantity": "reverse barrier", "definition": "The energy of saddle 1 less that of the path's end. It's the largest such rise on the way back from the path's end.", "eV": {"r²SCAN+rVV10": 0.51, "CCSD(T) on a cluster": 0.61, "HSE06-D3(BJ)": 0.55, "rev-vdW-DF2": 0.5, "RPBE": 0.82, "ωB97M-V on a cluster": 0.54}, "agreement": "The slab's 3 methods with dispersion span 0.05 eV, or 10% of r²SCAN+rVV10's value.", "zero_point_term_to_add_eV": {"r²SCAN+rVV10": 0.01}}, {"quantity": "adsorption energy", "definition": "The energy of the adsorbed complex less that of the reactants apart. It's negative where the gas binds, before it reacts. Only places near the reacting sites were searched.", "eV": {"r²SCAN+rVV10": -0.41, "CCSD(T) on a cluster": null, "HSE06-D3(BJ)": -0.36, "rev-vdW-DF2": -0.34, "RPBE": 0.01, "ωB97M-V on a cluster": null}, "agreement": "The slab's 3 methods with dispersion agree on the sign, and span 0.07 eV, or 17% of r²SCAN+rVV10's value.", "zero_point_term_to_add_eV": {"r²SCAN+rVV10": 0.06}}, {"quantity": "reaction energy", "definition": "The energy of the path's end less that of the reactants apart. It's negative where the step releases energy. The product is the minimum in which this path ends, and may not be the lowest.", "eV": {"r²SCAN+rVV10": 0.86, "CCSD(T) on a cluster": 1.03, "HSE06-D3(BJ)": 0.9, "rev-vdW-DF2": 0.85, "RPBE": 1.2, "ωB97M-V on a cluster": 0.96}, "agreement": "The slab's 3 methods with dispersion agree on the sign, and span 0.05 eV, or 6% of r²SCAN+rVV10's value. RPBE, without dispersion, has the same sign as r²SCAN+rVV10.", "zero_point_term_to_add_eV": {"r²SCAN+rVV10": 0.12}}, {"quantity": "reaction energy to the lowest product found", "definition": "The same equation's energy, to the lowest product of a separate search over sites and conformers, which a learned potential proposed and DFT relaxed. No path to that product was calculated. This case's series take this value. Its route or site: directly. In it O77 is bonded to H147 and Si70; Si85 is bonded to O78, Cl145, Cl144 and Cl146; Cl146 is bonded to Si85; H147 is bonded to O77.", "eV": {"r²SCAN+rVV10": 0.15, "HSE06-D3(BJ)": 0.22, "rev-vdW-DF2": 0.21, "RPBE": 0.59}, "agreement": "The slab's 3 methods with dispersion agree on the sign, and span 0.07 eV, or 47% of r²SCAN+rVV10's value. RPBE, without dispersion, has the same sign as r²SCAN+rVV10."}], "notes": ["Where two minima follow each other on the path, the saddle between them wasn't located. They can differ in conformation or in bonding.", "No rate is given, since the barrier or the vibrations that were calculated don't support one.", "CCSD(T) on a cluster gave no energy for the adsorbed complex. That calculation wasn't run.", "ωB97M-V on a cluster gave no energy for the adsorbed complex. That calculation wasn't run."], "states": {"about": "All of these are r²SCAN+rVV10's, unless a key names another method. An atom's number is its place in the cell, and a bonded neighbour is any atom within about 1.3 times the sum of the covalent radii, which at a saddle can be a mere contact. Energies count from the surface before the step, with any arriving gas far away. An imaginary wavenumber is from DFT's curvature along a direction that the optimiser's model gave, so its size is roughly a lower limit. Stiff vibrations are the harmonic ones above 1300 cm⁻¹, of the atoms around the reacting bonds alone. A slab's gap and edges are those of the whole thin slab at its k-points, surface states and underside included, so they aren't the material's own. Where a molecule has no bound empty level, its LUMO is a state of its box. The dipole is the whole cell's, and is positive where its positive end is on top. Bader's charges are from VASP's smooth valence density, in basins that critic2 found, and in tests lay up to 0.23 e from those of our DFT code (about 6% of Si's, and 10% of H's). ", "in_order": [{"state": "the surface before the step", "is": "a minimum", "lengths_Å": {"Si85–O78": 1.61}, "bonded_neighbours_Å": {"O78": "Si85 1.61, Si66 1.64", "Si85": "O77 1.60, O78 1.61, Cl145 2.03, Cl144 2.04"}, "bader_charges_e": {"O78": -1.63, "Si85": 3.1}, "gap_eV": {"r²SCAN+rVV10": 6.25, "HSE06-D3(BJ)": 7.43}, "band_edges_from_the_vacuum_eV": {"r²SCAN+rVV10": {"highest_filled": -8.15, "lowest_empty": -1.89}, "HSE06-D3(BJ)": {"highest_filled": -9.07, "lowest_empty": -1.65}}, "dipole_e_Å": -0.06, "angles_deg": {"Si85–O78–Si66": 139}}, {"state": "the arriving gas", "is": "a molecule of HCl", "lengths_Å": {"Cl146–H147": 1.28}, "stiff_vibrations_per_cm": [2979], "bonded_neighbours_Å": {"Cl146": "H147 1.28", "H147": "Cl146 1.28"}, "bader_charges_e": {"Cl146": -0.3, "H147": 0.3}, "homo_lumo_gap_eV": {"r²SCAN+rVV10": 7.79, "HSE06-D3(BJ)": 8.3}}, {"state": "the adsorbed complex", "is": "a minimum off the path, the lowest that was found with the gas whole, which may lie at another site", "energy_eV": -0.41, "lengths_Å": {"Cl146–H147": 1.31, "H147–O125": 1.87, "H147–Si91": 2.8}, "stiff_vibrations_per_cm": [2593], "bonded_neighbours_Å": {"Si91": "O84 1.62, O137 1.62, O76 1.62, O125 1.63", "O125": "H131 0.97, Si91 1.63", "Cl146": "H147 1.31", "H147": "Cl146 1.31"}, "bader_charges_e": {"Si91": 3.23, "O125": -1.49, "Cl146": -0.4, "H147": 0.39, "sum over the atoms from the gas": -0.01}, "gap_eV": {"r²SCAN+rVV10": 6.29, "HSE06-D3(BJ)": 7.45}, "dipole_e_Å": -0.07}, {"state": "the path's start", "is": "a minimum", "energy_eV": -0.22, "lengths_Å": {"Si85–Cl146": 4.01, "O78–H147": 3.51, "Cl146–H147": 1.28, "Si85–O78": 1.6}}, {"state": "intermediate 1", "is": "a minimum", "energy_eV": -0.3, "lengths_Å": {"Si85–Cl146": 4.17, "O78–H147": 3.78, "Cl146–H147": 1.3, "Si85–O78": 1.61}}, {"state": "saddle 1", "is": "a saddle", "energy_eV": 1.37, "lengths_Å": {"Si85–Cl146": 2.34, "O78–H147": 0.99, "Cl146–H147": 2.2, "Si85–O78": 1.85}, "angles_deg": {"H147–Cl146–Si85": 60, "O78–Si85–Cl146": 78, "Cl146–H147–O78": 107, "Si85–O78–H147": 102}, "stiff_vibrations_per_cm": [3369], "bonded_neighbours_Å": {"O78": "H147 0.99, Si66 1.71, Si85 1.85", "Si85": "O77 1.67, O78 1.85, Cl145 2.03, Cl144 2.07, Cl146 2.34", "Cl146": "Si85 2.34", "H147": "O78 0.99"}, "bader_charges_e": {"O78": -1.51, "Si85": 3.0, "Cl146": -0.72, "H147": 0.67, "sum over the atoms from the gas": -0.06}, "gap_eV": {"r²SCAN+rVV10": 5.22, "HSE06-D3(BJ)": 6.16}, "dipole_e_Å": -0.24}, {"state": "intermediate 2", "is": "a minimum", "energy_eV": 1.37, "lengths_Å": {"Si85–Cl146": 2.24, "O78–H147": 0.98, "Cl146–H147": 2.46, "Si85–O78": 1.91}}, {"state": "intermediate 3", "is": "a minimum", "energy_eV": 1.17, "lengths_Å": {"Si85–Cl146": 2.16, "O78–H147": 0.99, "Cl146–H147": 3.54, "Si85–O78": 1.97}}, {"state": "saddle 2", "is": "a saddle", "energy_eV": 1.19, "lengths_Å": {"Si85–Cl146": 2.11, "O78–H147": 0.98, "Cl146–H147": 3.57, "Si85–O78": 2.19}, "angles_deg": {"H147–Cl146–Si85": 48, "O78–Si85–Cl146": 78, "Cl146–H147–O78": 24, "Si85–O78–H147": 108}, "stiff_vibrations_per_cm": [3410], "bonded_neighbours_Å": {"O78": "H147 0.98, Si66 1.66, Si85 2.19", "Si85": "O77 1.65, O78 2.19, Cl145 2.04, Cl144 2.07, Cl146 2.11", "Cl146": "Si85 2.11", "H147": "O78 0.98"}, "bader_charges_e": {"O78": -1.51, "Si85": 3.0, "Cl146": -0.73, "H147": 0.69, "sum over the atoms from the gas": -0.04}, "gap_eV": {"r²SCAN+rVV10": 5.43, "HSE06-D3(BJ)": 6.41}, "dipole_e_Å": -0.25}, {"state": "the path's end", "is": "a minimum", "energy_eV": 0.86, "lengths_Å": {"Si85–Cl146": 2.04, "O78–H147": 0.97, "Cl146–H147": 3.68, "Si85–O78": 3.31}, "stiff_vibrations_per_cm": [3716], "bonded_neighbours_Å": {"O78": "H147 0.97, Si66 1.62", "Si85": "O77 1.64, Cl144 2.02, Cl145 2.04, Cl146 2.04", "Cl146": "Si85 2.04", "H147": "O78 0.97"}, "bader_charges_e": {"O78": -1.49, "Si85": 3.0, "Cl146": -0.72, "H147": 0.67, "sum over the atoms from the gas": -0.04}, "gap_eV": {"r²SCAN+rVV10": 6.16, "HSE06-D3(BJ)": 7.28}, "dipole_e_Å": -0.14}]}, "structures": {"about": "Positions in Å of the reacting groups and the atoms that hold them, with the vacuum along +z. The minima and saddles are r²SCAN+rVV10's. The slab is periodic in its plane, so two bonded atoms may be printed a cell apart.", "the path's start": "Si66 4.16 1.01 12.50; O77 1.48 -0.99 13.07; O78 3.69 0.17 13.81; Si85 2.44 -0.71 14.31; Cl144 1.36 0.18 15.82; Cl145 3.16 -2.36 15.22; Cl146 4.59 0.54 17.46; H147 3.34 0.27 17.31", "saddle 1": "Si66 4.13 0.94 12.38; O77 1.47 -0.91 13.26; O78 3.78 -0.28 13.54; Si85 2.36 -0.69 14.65; Cl144 0.89 0.17 15.82; Cl145 2.83 -2.55 15.30; Cl146 3.87 0.31 16.14; H147 4.55 -0.36 14.15", "saddle 2": "Si66 4.12 0.80 12.36; O77 1.35 -0.92 13.39; O78 3.79 -0.57 13.24; Si85 2.24 -0.80 14.77; Cl144 0.76 -0.44 16.17; Cl145 3.02 -2.61 15.27; Cl146 3.59 0.52 15.71; H147 3.79 -1.39 12.69", "the path's end": "Si66 4.19 0.96 12.42; O77 1.26 -1.28 13.76; O78 3.89 -0.06 13.64; Si85 1.41 -1.39 15.39; Cl144 0.28 -2.59 16.55; Cl145 3.30 -2.03 15.83; Cl146 1.14 0.43 16.28; H147 3.22 -0.73 13.46"}, "run_times": ["search for the lowest product with the learned potential PET-MAD and D3(BJ) (147 atoms): 540 s on 16 vCPUs (Intel Xeon).", "search for the step's paths with the learned potential PET-MAD and D3(BJ) (147 atoms): 6,886 s on 16 vCPUs (AMD EPYC).", "starts for a second search with the learned potential PET-MAD and D3(BJ) (147 atoms): 351 s on 8 vCPUs (AMD EPYC).", "searches for saddles and their ends with a learned potential, and not DFT (147 atoms): 51 s on one shared H100.", "single points on a second search's paths with the learned potential PET-MAD and D3(BJ) (147 atoms): 207 s on 4 vCPUs (AMD EPYC).", "first guesses at the step's saddles with the learned potential PET-MAD and D3(BJ) (147 atoms): 383 s on 16 vCPUs (AMD EPYC).", "relaxations with a learned potential, and not DFT (147 atoms): 37 s on one shared H100.", "checks of the proposed structures with the learned potential PET-MAD and D3(BJ) (147 atoms): 33 s on 8 vCPUs (AMD EPYC).", "single points of a molecule or a capped cluster in HSE06-D3(BJ), ωB97M-V, r²SCAN+rVV10, in a triple-zeta basis, in PySCF, 5 runs (2 to 12 atoms): 6 to 99 s each on 8 vCPUs (AMD EPYC).", "CCSD(T) of a molecule or a capped cluster in a triple-zeta basis, with MP2 in a quadruple-zeta one, in PySCF, 2 runs (2 to 10 atoms): 8 to 166 s each on 8 vCPUs (AMD EPYC, Intel Xeon).", "CCSD(T) of a molecule or a capped cluster in a triple-zeta basis, with MP2 in a quadruple-zeta one, in PySCF, 3 runs (12 atoms): 179 to 242 s each on 16 vCPUs (AMD EPYC)."]}